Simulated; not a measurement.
{"capacitor": "A film of tetragonal (P4mm) BaTiO₃ (001), 17 cation planes thick, ending in BaO, at −2% strain, between Pt(001) electrodes", "model": "It's a periodic stack at 0 K, which starts as one domain with abrupt, coherent interfaces, though the search may move their outermost anions. One slab of the electrode joins the film's top to the next image's bottom, which shorts the capacitor. The cell's area is 15.1 Å², each plane has 1 of the film's cations, and the electrodes are strained onto it. The strain is biaxial, and counted from the stress-free polar bulk. Below, the bulk is a crystal that is held at the film's lattice in the plane, and relaxed across it. All but three planes at each face of the film move sideways as one, so in its middle the octahedra can't tilt, nor the film polarise in its plane. Each electrode is centred on the fourfold axis of a simple perovskite's cell, and the stack is held to whatever symmetry it has.", "method": "Plane-wave PAW DFT in VASP 6.6.1 at 520 eV, with 6 irreducible k-points, Gaussian smearing of 0.15 eV and no spin. For each face the learned potential PET-MAD proposed structures, from the registries that keep a simple perovskite's fourfold axis, at one orientation of the electrode. Where it found several low ones, they were ranked by three DFT steps each, in a film of 9 cation planes whose middle was held as in the bulk. The whole stack's atoms and its third cell vector were then relaxed in r²SCAN+rVV10, with PET-MAD proposing the steps. Every other method is a single point on that structure. A barrier is the distance from the Fermi level to the film's band edge, extrapolated to its outermost cations along the straight line of the electrostatic potential at its middle's atoms, whose slope is the field. In a polar (001) fluorite that line is fitted with a tail from each face, which falls to 31% a plane, so its field is the one that the middle would have without the faces' distortions. r²SCAN+rVV10's edges are those of a crystal that repeats the film's middle, on a Γ-centred mesh and without spin–orbit coupling. Each other method's edges are those, moved by its difference from r²SCAN+rVV10 in the bulk. r²SCAN+rVV10, PBEsol, LDA and RPBE, whose gaps are too small, are each self-consistent in the whole stack, as is TASK, whose gap is wider. The values with HSE06's edges keep r²SCAN+rVV10's potential and Fermi level in the stack. The polarisation is the Berry phase of the crystal that repeats the middle, and the displacement field adds the electrons' response to the film's field, by PBEsol's optical permittivity. A layer's offset is null where it lacks a fifth or more of the bulk's anions. A contact is a pair within 1.2 times the sum of its covalent radii, and isn't a bond where anions lie between two metals.", "known_errors": "These ideal interfaces miss our marks against measured ones, which are rough, oxidised and full of defects. Our 52 barriers with HSE06's edges are a mean of 0.6 eV (28%) off, counting three that we couldn't calculate as wholly wrong, and their changes between electrodes 0.47 eV (94%), with 71% of signs right. In GaN the Fermi level always came out too near the valence band, by up to 1.2 eV. In our own tests, HSE06 in the whole stack differed from its edges alone by a mean of 0.15 eV, and by up to 0.7 (25%). An electrode twice as thick moved two stacks' barriers by up to 0.07 eV (3%), and Quantum ESPRESSO matched VASP's PBEsol barriers to a mean of 0.01 eV (under 1%). The barriers' changes on switching also miss our mark. Eight are a mean of 0.7 eV (130%) from measured ones, which is worse than guessing no change. SrRuO₃'s screening length on BaTiO₃ is 2.1 and 3.4 times two measured ones. An electrode twice as thick moved two stacks' changes by 0.05 eV (14 and 10%). Faces of nearly the same energy can have very different barriers, and the search can miss a lower one. Between HfO₂, Hf₀.₅Zr₀.₅O₂ and ZrO₂ on one electrode, beyond the usual shift between those films, 30% of the barriers differed by over 0.25 eV (14% of their mean), and the worst by 2.5 eV, which can reverse the change on switching. So such a difference may come from the face that was found, and not from the film or electrode.", "numerical_checks": "The relaxation took 8 DFT points, and left a largest force of 0.021 eV/Å. A single point with spin kept some moments, but changed the energy by under 0.005 eV a cell, which is too little to tell whether the stack is magnetic. A finer k-mesh moves PBEsol's barriers by up to 0.036 eV (1.9% of its gap), and the voltage across the film from 0.431 to 0.465 V (by 8%).", "doubts": ["Some of these results are doubtful; see the notes after them."], "the_film's_bulk": {"lattice": "held at the film's in the plane", "atoms_in_its_cell": 5, "that_cell's_r²SCAN+rVV10_edges_A": [3.886, 3.886, 4.187], "angles_deg": [90.0, 90.0, 90.0], "gaps_eV": {"r²SCAN+rVV10": 2.29, "PBEsol": 1.87, "LDA": 1.82, "RPBE": 1.96, "TASK": 2.68, "HSE06": 3.41}, "the_polar_phase's_r²SCAN+rVV10_polarisation_across_the_film_uC_per_cm2": 45.0, "its_PBEsol_optical_permittivity": 5.27}, "the_electrodes": {"crystal": "fcc Pt", "face": "Pt(001)", "r²SCAN+rVV10_bulk_a_b_c_A": [3.935, 3.935, 3.935], "principal_strains_to_fit_the_film_percent": [-1.3, -1.3], "atomic_planes": 5, "atoms_in_its_first_plane": {"Pt": 2}}, "on_switching": {"about": "The downward state is the upward one inverted. Each electrode keeps one registry in both polarities, but its bonding can change. The effective screening length is ε₀ times the barrier's change over the displacement field's, and is negative where that bonding outweighs the imperfect screening.", "either_electrode": {"electron_barrier_with_the_polarisation_pointing_away_less_towards_it_eV": {"r²SCAN+rVV10": -0.46, "PBEsol": -0.43, "LDA": -0.39, "RPBE": -0.41, "TASK": -0.49, "the_methods_agree_in_sign": "yes", "PBEsol_on_a_finer_k-mesh": -0.47}, "r²SCAN+rVV10_effective_screening_length_A": -0.042}}, "polarised_upwards": {"outcome": "It stays polar, with 107% of the bulk's polarisation across its middle.", "between_the_outermost_cation_planes_A": 33.71, "barriers_at_the_bottom_and_top_eV": {"HSE06's edges on r²SCAN+rVV10's line-up": {"for_electrons": [0.83, 1.3], "for_holes": [2.58, 2.11]}, "r²SCAN+rVV10": {"for_electrons": [0.43, 0.9], "for_holes": [1.86, 1.39]}, "PBEsol": {"for_electrons": [0.29, 0.72], "for_holes": [1.58, 1.15]}, "LDA": {"for_electrons": [0.24, 0.63], "for_holes": [1.58, 1.19]}, "RPBE": {"for_electrons": [0.33, 0.74], "for_holes": [1.63, 1.22]}, "TASK": {"for_electrons": [0.58, 1.07], "for_holes": [2.11, 1.62]}, "PBEsol_on_a_finer_k-mesh": {"for_electrons": [0.3, 0.76], "for_holes": [1.58, 1.11]}}, "upward_field_in_the_film_MV_per_cm": {"r²SCAN+rVV10": 1.4, "PBEsol": 1.3, "LDA": 1.1, "RPBE": 1.2, "TASK": 1.4}, "r²SCAN+rVV10_in_the_middle": {"upward_polarisation_of_its_structure_at_no_field_uC_per_cm2": 48.1, "upward_displacement_field_uC_per_cm2": 48.7, "strain_across_the_film_percent": 0.4}, "r²SCAN+rVV10_cation_planes_from_the_bottom": {"height_A": [0.0, 2.19, 4.2, 6.39, 8.41, 10.59, 12.61, 14.79, 16.82, 19.0, 21.03, 23.21, 25.23, 27.41, 29.45, 31.63, 33.71], "cations'_offset_above_their_layer's_anions_A": [0.46, 0.21, 0.21, 0.21, 0.21, 0.21, 0.22, 0.21, 0.22, 0.21, 0.21, 0.21, 0.22, 0.21, 0.23, 0.2, 0.28], "that_offset_in_the_bulk_A": [0.19, 0.2, 0.19, 0.2, 0.19, 0.2, 0.19, 0.2, 0.19, 0.2, 0.19, 0.2, 0.19, 0.2, 0.19, 0.2, 0.19], "states_at_the_Fermi_level_per_eV_and_cation": [0.015, 0.016, 0.00022, 0.001, 8.7e-06, 6.6e-05, 5.3e-07, 4.3e-06, 3.8e-08, 1.6e-06, 3.6e-08, 1.7e-05, 1.2e-06, 0.00032, 0.00012, 0.0058, 0.019], "cations'_mean_Bader_charge_e": [1.51, 2.25, 1.56, 2.27, 1.56, 2.27, 1.56, 2.27, 1.56, 2.27, 1.56, 2.27, 1.56, 2.27, 1.56, 2.26, 1.54]}, "r²SCAN+rVV10_interfaces": {"bottom": {"outermost_cations_to_the_electrode's_first_plane_A": 2.73, "that_plane's_buckling_A": 0.43, "outermost_non-metals'_heights_beyond_those_cations_A": {"O": [0.46]}, "contacts_from_the_film_to_the_electrode": [{"pair": "O–Pt", "per_nm2": 6.6, "shortest_and_mean_A": [2.06, 2.06]}, {"pair": "Ba–Pt", "per_nm2": 33.1, "shortest_and_mean_A": [2.95, 3.57]}], "Bader_charge_of_the_electrode's_nearer_half_e_per_nm2": 0.13, "outermost_non-metals'_mean_Bader_charges_e": {"O": -1.16}, "search": "PET-MAD relaxed 4 structures, and DFT tried 2. In J/m² over the chosen one, as the mean of both polarities, they had 0.00, 0.49 in r²SCAN+rVV10, roughly, and 0.00, 0.27 on PET-MAD."}, "top": {"outermost_cations_to_the_electrode's_first_plane_A": 3.12, "that_plane's_buckling_A": 0.02, "outermost_non-metals'_heights_beyond_those_cations_A": {"O": [-0.28]}, "contacts_from_the_film_to_the_electrode": [{"pair": "Ba–Pt", "per_nm2": 33.1, "shortest_and_mean_A": [3.13, 3.95]}], "Bader_charge_of_the_electrode's_nearer_half_e_per_nm2": -2.2, "outermost_non-metals'_mean_Bader_charges_e": {"O": -1.24}, "search": "PET-MAD relaxed 4 structures, and DFT tried 2. In J/m² over the chosen one, as the mean of both polarities, they had 0.00, 0.49 in r²SCAN+rVV10, roughly, and 0.00, 0.27 on PET-MAD."}}, "r²SCAN+rVV10_structure": {"formula": "Ba9O25Ti8Pt10", "cell_A": [[3.886, 0.0, 0.0], [0.0, 3.886, 0.0], [0.0, 0.0, 47.595]], "atoms_x_y_z_A": "Pt 1.94 3.89 -4.78; Pt 3.89 1.94 -4.78; Pt 3.89 3.89 -2.95; Pt 1.94 1.94 -2.52; O 1.94 1.94 -0.46; Ba 3.89 3.89 0.00; O 1.94 3.89 1.97; O 3.89 1.94 1.97; Ti 1.94 1.94 2.19; O 1.94 1.94 3.99; Ba 3.89 3.89 4.20; O 1.94 3.89 6.17; O 3.89 1.94 6.17; Ti 1.94 1.94 6.39; O 1.94 1.94 8.20; Ba 3.89 3.89 8.41; O 1.94 3.89 10.38; O 3.89 1.94 10.38; Ti 1.94 1.94 10.59; O 1.94 1.94 12.40; Ba 3.89 3.89 12.61; O 1.94 3.89 14.58; O 3.89 1.94 14.58; Ti 1.94 1.94 14.79; O 1.94 1.94 16.61; Ba 3.89 3.89 16.82; O 1.94 3.89 18.79; O 3.89 1.94 18.79; Ti 1.94 1.94 19.00; O 1.94 1.94 20.81; Ba 3.89 3.89 21.03; O 1.94 3.89 22.99; O 3.89 1.94 22.99; Ti 1.94 1.94 23.21; O 1.94 1.94 25.02; Ba 3.89 3.89 25.23; O 1.94 3.89 27.20; O 3.89 1.94 27.20; Ti 1.94 1.94 27.41; O 1.94 1.94 29.22; Ba 3.89 3.89 29.45; O 1.94 3.89 31.43; O 3.89 1.94 31.43; Ti 1.94 1.94 31.63; O 1.94 1.94 33.42; Ba 3.89 3.89 33.71; Pt 1.94 1.94 36.82; Pt 3.89 3.89 36.83; Pt 1.94 3.89 38.80; Pt 3.89 1.94 38.80; Pt 1.94 1.94 40.78; Pt 3.89 3.89 40.83"}}, "notes_on_the_results": {"doubts": ["In this stack, in PBEsol and LDA a band edge at a face is within 0.3 eV of the Fermi level or past it, which may pin those methods there."]}, "run_times": ["r²SCAN+rVV10 relaxation of the film's bulk crystal in VASP, 2 runs (5 atoms): 387 to 494 s each on 32 vCPUs (AMD EPYC).", "r²SCAN+rVV10, PBEsol, LDA, RPBE, TASK band edges of the film's bulk crystal in VASP (5 atoms): 48 s on 32 vCPUs (AMD EPYC).", "HSE06 band edges of the film's bulk crystal in VASP (5 atoms): 437 s on 32 vCPUs (AMD EPYC).", "r²SCAN+rVV10 Berry phases and PBEsol optical permittivity of the film's bulk crystal in VASP (5 atoms): 435 s on 32 vCPUs (AMD EPYC).", "r²SCAN+rVV10 relaxation of an electrode's bulk crystal in VASP (4 atoms): 309 s on 16 vCPUs (AMD EPYC).", "search for an interface's structure with the learned potential PET-MAD, 2 runs (27 atoms): 30 to 32 s each on 8 vCPUs (AMD EPYC).", "first relaxation of a capacitor with the learned potential PET-MAD, 3 runs (32 to 52 atoms): 15 to 53 s each on 8 vCPUs (AMD EPYC).", "r²SCAN+rVV10 relaxation of a capacitor in VASP, with steps from PET-MAD, 3 runs (32 to 52 atoms): 384 to 1,590 s each on 32 vCPUs (AMD EPYC, Intel Xeon).", "r²SCAN+rVV10 single point of a capacitor in VASP, with Bader charges by critic2 (52 atoms): 300 s on 32 vCPUs (AMD EPYC).", "PBEsol, LDA, RPBE single points of a capacitor in VASP (52 atoms): 349 s on 32 vCPUs (Intel Xeon).", "PBEsol single point of a capacitor in VASP (52 atoms): 369 s on 32 vCPUs (AMD EPYC).", "r²SCAN+rVV10 single point of a capacitor with spin in VASP (52 atoms): 621 s on 32 vCPUs (AMD EPYC).", "TASK single point of a capacitor in VASP (52 atoms): 619 s on 32 vCPUs (AMD EPYC).", "r²SCAN+rVV10 band edges and Berry phase of a crystal that repeats the film's middle in VASP (5 atoms): 55 s on 32 vCPUs (Intel Xeon)."]}